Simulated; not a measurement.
{"material": "amorphous Ti₀.₇Si₀.₃O₂ on monolayer WS₂", "family": "amorphous insulators on monolayer channels", "design": {"channel": "WS2", "host": "Ti", "guest": "Si", "share": 0.3, "nitrogen": 0}, "what": "one cell of amorphous Ti₀.₇Si₀.₃O₂", "formula": "Ti25O72Si11", "method": "Quenched from the melt with the learned potential PET-MAD, which also gave the vibrations, and relaxed with its cell in r²SCAN (our DFT code). The gap with vibrations is from one snapshot, so its difference from the gap at rest is noisy. A gap is at Γ. It passes over one filled level for every 20 anions, and up to as many empty ones that are spread over fewer than ten atoms. The number of empty levels that are passed over is 1 in r²SCAN, 2 in HSE06, and in dielectric-dependent PBE0 0 at rest and 4 in the snapshot. So those four gaps may not all end on the same level. With no empty level passed over in each, and the same filled ones, the gaps would be 3.61, 4.84, 6.47 and 6.28 eV. Our DFT code is version 0.2.0, and VASP is version 6.6.1, in our patched build r10. PET-MAD gives forces in two ways, as the gradient of its energy and by a quicker direct prediction, which needn't agree with it. This cell was quenched with the gradient, and the glasses in the method's own check against measurements with the direct forces. The optical permittivity is from r²SCAN in VASP.", "check_against_measurements": {"summary": "This method failed its check, against 20 barriers for holes by photoemission on MoS₂ and WS₂ of one or more layers. A change of insulator was 1.31 eV off (root mean square), where 0.5 was allowed and predicting no change gives 1.28. The values were 1.0 eV off, and the worst, one each of TiO₂ and ZnO, 2.5 eV. Three changes of channel on silica were 0.95 eV off, against 0.57. Six conduction edges by internal photoemission were from 0.4 eV too low to 1.4 eV too high. These figures are from before hydrogen was tethered to the anions in the melt. The channel's gap, which the barrier for electrons subtracts, is unchecked, as are the density, the permittivity and the bonds.", "properties": {}}, "caveats": ["By our own rule, a cell is partly crystallised if its cations' strongest Bragg peak is over half a perfect crystal's. Glassy ones have 0.15 to 0.4 of it, and some lie between.", "The hybrid's gaps of these glasses can miss those of real films by about 2 eV either way. Silica's is 9.9 eV against a measured 8.9 (Afanas'ev and Stesmans, 2000)."], "quench_ps": 13.8, "partly_crystallised": false, "density_g_cm3": 2.41, "optical_permittivity_zz": 2.979, "gap_ev": {"r2scan": 3.66, "hse06": 4.94, "dielectric_dependent_pbe0": 6.471, "dielectric_dependent_pbe0_with_vibrations": 6.531}, "cations": {"Si": {"anions_around": 4.0, "median_bond_angstrom": 1.627}, "Ti": {"anions_around": 4.44, "median_bond_angstrom": 1.83}}, "largest_force_left_ev_angstrom": 0.051, "structure_from_learned_potential": {"lattice_angstrom": [[12.165, 0.0, 0.0], [0.0, 12.165, 0.0], [0.0, 0.0, 12.165]], "sites_fractional": [["Ti", 0.4132, 0.0345, 0.6815], ["O", 0.8054, 0.6476, 0.1392], ["O", 0.9524, 0.1455, 0.494], ["Ti", 0.1206, 0.7895, 0.2142], ["Ti", 0.2366, 0.8415, 0.8193], ["Ti", 0.1676, 0.6073, 0.7806], ["O", 0.8757, 0.7589, 0.3699], ["Ti", 0.7468, 0.8569, 0.3672], ["Ti", 0.8668, 0.2217, 0.2269], ["O", 0.2022, 0.4493, 0.307], ["Si", 0.6408, 0.0878, 0.3096], ["O", 0.5782, 0.3151, 0.5565], ["O", 0.6515, 0.9879, 0.397], ["Si", 0.236, 0.9891, 0.0598], ["Ti", 0.4965, 0.0134, 0.0826], ["Si", 0.5791, 0.8098, 0.946], ["Ti", 0.0422, 0.7923, 0.666], ["O", 0.0849, 0.8885, 0.793], ["Ti", 0.0304, 0.4288, 0.9699], ["O", 0.5418, 0.0508, 0.7623], ["O", 0.8614, 0.5524, 0.563], ["O", 0.1239, 0.5019, 0.8794], ["O", 0.765, 0.1284, 0.2855], ["Ti", 0.2047, 0.9593, 0.5003], ["O", 0.1907, 0.31, 0.7397], ["O", 0.1569, 0.0968, 0.0749], ["Si", 0.2508, 0.2062, 0.7961], ["O", 0.9319, 0.0584, 0.6951], ["O", 0.7535, 0.3914, 0.6663], ["O", 0.6641, 0.9002, 0.8957], ["O", 0.8012, 0.3572, 0.2259], ["O", 0.0018, 0.2256, 0.2906], ["O", 0.5155, 0.7413, 0.8487], ["O", 0.6668, 0.7973, 0.4666], ["Ti", 0.8848, 0.6931, 0.8097], ["O", 0.4868, 0.0192, 0.5554], ["O", 0.7647, 0.3468, 0.4547], ["O", 0.6442, 0.726, 0.026], ["O", 0.2942, 0.833, 0.4677], ["Ti", 0.5009, 0.5676, 0.3025], ["O", 0.3786, 0.8809, 0.7554], ["O", 0.7284, 0.9762, 0.6161], ["O", 0.9735, 0.0849, 0.9192], ["O", 0.1884, 0.7514, 0.6815], ["Ti", 0.1146, 0.3889, 0.6419], ["O", 0.2763, 0.2335, 0.9255], ["O", 0.0815, 0.8692, 0.3361], ["O", 0.2353, 0.6028, 0.4629], ["O", 0.9954, 0.7267, 0.531], ["Si", 0.6885, 0.7094, 0.1507], ["O", 0.1581, 0.1104, 0.7867], ["O", 0.7533, 0.1852, 0.5942], ["Si", 0.8548, 0.478, 0.6737], ["O", 0.4043, 0.6897, 0.6505], ["O", 0.2973, 0.2969, 0.1784], ["Ti", 0.6112, 0.9239, 0.5522], ["O", 0.2689, 0.0036, 0.6175], ["O", 0.3969, 0.4906, 0.2305], ["O", 0.494, 0.8752, 0.0265], ["O", 0.969, 0.5385, 0.0516], ["O", 0.0036, 0.74, 0.1383], ["O", 0.8625, 0.1887, 0.0849], ["Ti", 0.5183, 0.3117, 0.4203], ["O", 0.3525, 0.0451, 0.0968], ["O", 0.9306, 0.3346, 0.9092], ["O", 0.5713, 0.1937, 0.3553], ["O", 0.9722, 0.4151, 0.6835], ["O", 0.1854, 0.6646, 0.2634], ["Ti", 0.977, 0.8554, 0.4411], ["Ti", 0.3388, 0.7001, 0.5095], ["Ti", 0.7411, 0.4312, 0.3368], ["Ti", 0.2172, 0.2345, 0.0628], ["O", 0.4465, 0.6534, 0.4082], ["O", 0.3776, 0.338, 0.3797], ["Si", 0.165, 0.5682, 0.3548], ["Ti", 0.0355, 0.0332, 0.7974], ["O", 0.0673, 0.9142, 0.5601], ["Si", 0.3154, 0.39, 0.2703], ["O", 0.2458, 0.7076, 0.8745], ["Si", 0.919, 0.6604, 0.0716], ["O", 0.3595, 0.1678, 0.7309], ["O", 0.5816, 0.44, 0.3538], ["O", 0.1134, 0.3172, 0.5109], ["Si", 0.4669, 0.7785, 0.7289], ["O", 0.8249, 0.5601, 0.7749], ["O", 0.892, 0.806, 0.718], ["Ti", 0.0674, 0.1976, 0.426], ["O", 0.1891, 0.5187, 0.663], ["O", 0.8932, 0.7207, 0.9551], ["O", 0.2429, 0.9382, 0.9367], ["O", 0.7563, 0.1484, 0.8654], ["O", 0.0248, 0.6587, 0.7628], ["O", 0.0352, 0.5586, 0.3844], ["O", 0.2026, 0.8872, 0.1395], ["Ti", 0.6429, 0.0482, 0.8647], ["O", 0.7024, 0.8187, 0.2257], ["O", 0.1082, 0.3326, 0.0533], ["O", 0.6007, 0.6279, 0.2131], ["Ti", 0.8765, 0.1958, 0.9384], ["Ti", 0.8458, 0.0691, 0.5759], ["Si", 0.7127, 0.3075, 0.573], ["O", 0.8025, 0.5586, 0.3528], ["O", 0.5746, 0.0409, 0.2059], ["O", 0.5629, 0.0956, 0.9823], ["O", 0.8625, 0.9516, 0.4462], ["O", 0.5645, 0.8304, 0.6584], ["O", 0.1692, 0.0846, 0.4237], ["Ti", 0.9124, 0.6194, 0.4414]]}, "structure_after_r2scan": {"lattice_angstrom": [[12.257, 0.088, -0.301], [0.088, 12.225, -0.365], [-0.301, -0.365, 12.238]], "sites_fractional": [["Ti", 0.432, 0.0581, 0.6651], ["O", 0.7988, 0.6478, 0.132], ["O", 0.9501, 0.1412, 0.504], ["Ti", 0.1152, 0.79, 0.2288], ["Ti", 0.2347, 0.8274, 0.8437], ["Ti", 0.164, 0.599, 0.7963], ["O", 0.868, 0.7526, 0.385], ["Ti", 0.7416, 0.8514, 0.3757], ["Ti", 0.8739, 0.2098, 0.2271], ["O", 0.2037, 0.449, 0.2952], ["Si", 0.6496, 0.0827, 0.2986], ["O", 0.5786, 0.3248, 0.5355], ["O", 0.6597, 0.9975, 0.3963], ["Si", 0.232, 0.9829, 0.0853], ["Ti", 0.4912, 0.0131, 0.0798], ["Si", 0.5891, 0.8266, 0.9336], ["Ti", 0.0429, 0.7836, 0.6814], ["O", 0.0843, 0.887, 0.8042], ["Ti", 0.0256, 0.4316, 0.9763], ["O", 0.5451, 0.0689, 0.7724], ["O", 0.8691, 0.5455, 0.5579], ["O", 0.113, 0.4958, 0.8855], ["O", 0.7722, 0.1171, 0.2742], ["Ti", 0.206, 0.9466, 0.507], ["O", 0.1751, 0.2993, 0.756], ["O", 0.1567, 0.0941, 0.0935], ["Si", 0.2466, 0.1946, 0.7929], ["O", 0.9252, 0.053, 0.6957], ["O", 0.754, 0.3967, 0.6526], ["O", 0.6724, 0.9241, 0.9103], ["O", 0.8085, 0.3447, 0.2193], ["O", 0.004, 0.2139, 0.3037], ["O", 0.5482, 0.766, 0.8156], ["O", 0.6509, 0.811, 0.4686], ["Ti", 0.8837, 0.6956, 0.813], ["O", 0.5055, 0.0745, 0.5461], ["O", 0.7614, 0.3415, 0.4411], ["O", 0.6458, 0.742, 0.0171], ["O", 0.291, 0.8233, 0.4548], ["Ti", 0.5042, 0.5643, 0.2761], ["O", 0.3611, 0.8611, 0.7818], ["O", 0.7204, 0.9826, 0.6185], ["O", 0.9997, 0.1125, 0.9061], ["O", 0.1846, 0.7349, 0.705], ["Ti", 0.1116, 0.3823, 0.6549], ["O", 0.2673, 0.2067, 0.926], ["O", 0.0739, 0.8629, 0.3556], ["O", 0.2465, 0.5959, 0.4605], ["O", 0.9968, 0.7209, 0.5398], ["Si", 0.6824, 0.7106, 0.1409], ["O", 0.167, 0.091, 0.7587], ["O", 0.7479, 0.1882, 0.5819], ["Si", 0.8558, 0.4796, 0.6681], ["O", 0.4189, 0.7032, 0.6296], ["O", 0.2988, 0.2929, 0.1663], ["Ti", 0.6039, 0.9515, 0.5413], ["O", 0.3001, 0.9905, 0.6089], ["O", 0.3922, 0.4882, 0.2112], ["O", 0.489, 0.8831, 0.0003], ["O", 0.9724, 0.545, 0.0622], ["O", 0.9926, 0.7479, 0.1529], ["O", 0.8872, 0.1755, 0.0859], ["Ti", 0.5272, 0.3169, 0.3956], ["O", 0.3529, 0.0307, 0.1226], ["O", 0.9153, 0.3453, 0.9176], ["O", 0.5788, 0.1935, 0.3309], ["O", 0.9696, 0.4136, 0.6883], ["O", 0.1795, 0.663, 0.2684], ["Ti", 0.9757, 0.8488, 0.4587], ["Ti", 0.3533, 0.6969, 0.4893], ["Ti", 0.7455, 0.4248, 0.325], ["Ti", 0.2077, 0.2269, 0.0591], ["O", 0.4552, 0.6494, 0.3862], ["O", 0.3854, 0.3461, 0.364], ["Si", 0.1666, 0.5657, 0.3531], ["Ti", 0.0412, 0.0323, 0.7895], ["O", 0.077, 0.9044, 0.5768], ["Si", 0.3165, 0.3923, 0.2568], ["O", 0.2427, 0.693, 0.8968], ["Si", 0.9141, 0.6641, 0.0767], ["O", 0.3566, 0.1776, 0.7272], ["O", 0.5872, 0.4396, 0.3269], ["O", 0.1145, 0.3087, 0.5215], ["Si", 0.4603, 0.801, 0.7174], ["O", 0.8217, 0.5665, 0.7662], ["O", 0.8923, 0.8039, 0.7235], ["Ti", 0.0653, 0.1858, 0.4399], ["O", 0.1908, 0.5069, 0.6774], ["O", 0.8918, 0.7204, 0.9609], ["O", 0.2338, 0.9264, 0.9633], ["O", 0.758, 0.1558, 0.8814], ["O", 0.0216, 0.6559, 0.7738], ["O", 0.0399, 0.5568, 0.3845], ["O", 0.1948, 0.8896, 0.1653], ["Ti", 0.6378, 0.0686, 0.8855], ["O", 0.6969, 0.8115, 0.233], ["O", 0.1013, 0.3284, 0.0511], ["O", 0.5922, 0.6273, 0.1844], ["Ti", 0.8863, 0.2029, 0.9428], ["Ti", 0.8414, 0.0699, 0.5747], ["Si", 0.7118, 0.3101, 0.5574], ["O", 0.8057, 0.5523, 0.346], ["O", 0.5861, 0.0181, 0.1973], ["O", 0.5484, 0.1113, 0.9962], ["O", 0.86, 0.9455, 0.4608], ["O", 0.507, 0.8947, 0.6424], ["O", 0.1643, 0.0706, 0.4391], ["Ti", 0.9159, 0.6127, 0.4424]]}, "run_times": ["r²SCAN and HSE06 on the channel in our DFT code, 2 runs (3 to 12 atoms): 22 to 28 s each on 16 vCPUs (AMD EPYC, Intel Xeon).", "melt and quench of the film with PET-MAD, 16 runs (132 atoms): 2,001 to 2,601 s each on 4 vCPUs (AMD EPYC).", "relaxation of the sheet on the film with PET-MAD and D3, 16 runs (168 atoms): 428 to 1,498 s each on 4 vCPUs (AMD EPYC).", "r²SCAN+rVV10 relaxation of the stack in our DFT code, 16 runs (168 atoms): 64 to 154 s each on 16 vCPUs (AMD EPYC, Intel Xeon).", "melt, quench and vibrations of the glass with PET-MAD, on its energy's gradient, 6 runs (108 atoms): 2,874 to 3,163 s each on 4 vCPUs (Intel Xeon).", "r²SCAN relaxation of the glass in our DFT code, 6 runs (108 atoms): 190 to 304 s each on 16 vCPUs (AMD EPYC).", "levels of the glass in our DFT code, once with HSE06 and twice with dielectric-dependent PBE0, 6 runs (108 atoms): 334 to 1,108 s each on 16 vCPUs (AMD EPYC, Intel Xeon)."]}